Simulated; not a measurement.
{"material": "amorphous In₀.₆Si₀.₄O₁.₄₆N₀.₁₆ on 4H-SiC", "family": "amorphous insulators on GaN and silicon carbide", "design": {"channel": "4H-SiC", "host": "In", "guest": "Si", "share": 0.4, "nitrogen": 0.1}, "what": "one cell of amorphous In₀.₆Si₀.₄O₁.₄₆N₀.₁₆", "formula": "In27N7O66Si18", "method": "Quenched from the melt with the learned potential PET-MAD, which also gave the vibrations, and relaxed with its cell in r²SCAN (our DFT code). The gap with vibrations is from one snapshot, so its difference from the gap at rest is noisy. A gap is at Γ. It passes over one filled level for every 20 anions, and up to as many empty ones that are spread over fewer than ten atoms. The optical permittivity is from r²SCAN in VASP.", "check_against_measurements": {"summary": "Barriers for holes were compared with 18 photoemission values from three groups, mostly of simple oxides on GaN. A change of insulator within one group's values was 0.63 eV off, against 1.03 eV for predicting no change, but among the metal oxides alone it was hardly better than predicting no change. Barriers for electrons failed the same check (1.6 eV off, no better than no change), and oxynitrides, the interface's own dipole and the other properties are unchecked.", "properties": {"barrier for holes": {"bar": "missed, with an error in a change of 0.63 eV, where 0.5 was allowed and predicting no change gives 1.03", "least_change_taken_as_resolved": "0.65 eV"}}, "failed": {"barrier for electrons": "an error in a change of 1.63 eV, against a bar of 0.50 and 1.60 for predicting no change"}}, "caveats": ["By our own rule, a cell is partly crystallised if its cations' strongest Bragg peak is over half a perfect crystal's. Glassy ones have 0.15 to 0.4 of it, and some lie between.", "The hybrid's gaps of these glasses can miss those of real films by about 2 eV either way. Silica's is 9.9 eV against a measured 8.9 (Afanas'ev and Stesmans, 2000), and MgO's barriers on GaN are 2.3 eV for holes and 0.1 for electrons, against a measured 1.2 and 2.8 (Supardan and colleagues, 2019)."], "caution": "Some of these results are doubtful; see the notes after them.", "quench_ps": 14.1, "partly_crystallised": false, "density_g_cm3": 4.907, "optical_permittivity_zz": 3.475, "gap_ev": {"r2scan": 1.852, "hse06": 2.785, "dielectric_dependent_pbe0": 3.841, "dielectric_dependent_pbe0_with_vibrations": 3.644}, "cations": {"In": {"anions_around": 5.333, "median_bond_angstrom": 2.167}, "Si": {"anions_around": 4.0, "median_bond_angstrom": 1.642}}, "largest_force_left_ev_angstrom": 0.054, "structure_from_learned_potential": {"lattice_angstrom": [[11.804, 0.0, 0.0], [0.0, 11.804, 0.0], [0.0, 0.0, 11.804]], "sites_fractional": [["O", 0.7606, 0.0186, 0.9684], ["In", 0.031, 0.2676, 0.2635], ["O", 0.8767, 0.1713, 0.1561], ["O", 0.8773, 0.5199, 0.4484], ["In", 0.7835, 0.3621, 0.3522], ["O", 0.9453, 0.089, 0.8055], ["In", 0.7253, 0.8915, 0.0884], ["O", 0.9392, 0.2934, 0.4295], ["O", 0.4413, 0.2011, 0.1974], ["In", 0.7724, 0.6574, 0.9704], ["O", 0.145, 0.3727, 0.5728], ["O", 0.1358, 0.1012, 0.5325], ["N", 0.5639, 0.8575, 0.3929], ["O", 0.5546, 0.9361, 0.1656], ["O", 0.4254, 0.1416, 0.7529], ["O", 0.4022, 0.0461, 0.5635], ["O", 0.5229, 0.5828, 0.5703], ["O", 0.7644, 0.1769, 0.3494], ["In", 0.5296, 0.4529, 0.4282], ["In", 0.8805, 0.1318, 0.483], ["O", 0.8017, 0.8608, 0.7683], ["O", 0.0063, 0.0037, 0.0421], ["O", 0.4093, 0.8226, 0.8906], ["O", 0.0865, 0.5445, 0.9109], ["O", 0.9596, 0.288, 0.927], ["In", 0.662, 0.9459, 0.8396], ["Si", 0.9551, 0.508, 0.16], ["O", 0.6413, 0.3723, 0.703], ["In", 0.7385, 0.9013, 0.4089], ["In", 0.3022, 0.289, 0.1165], ["O", 0.9295, 0.3842, 0.7134], ["Si", 0.8594, 0.6175, 0.3551], ["O", 0.767, 0.9843, 0.2368], ["In", 0.6629, 0.5457, 0.7131], ["Si", 0.7674, 0.1231, 0.2236], ["O", 0.8922, 0.5426, 0.0454], ["O", 0.1281, 0.9086, 0.4181], ["In", 0.4597, 0.0594, 0.0899], ["O", 0.5729, 0.1939, 0.5852], ["Si", 0.1629, 0.5215, 0.022], ["O", 0.076, 0.5529, 0.67], ["O", 0.5215, 0.5774, 0.2905], ["O", 0.3054, 0.9801, 0.0796], ["Si", 0.5108, 0.7214, 0.93], ["O", 0.256, 0.7099, 0.7797], ["Si", 0.5275, 0.8315, 0.2531], ["O", 0.6508, 0.5637, 0.0917], ["In", 0.2976, 0.8049, 0.0589], ["N", 0.7352, 0.5061, 0.8744], ["In", 0.3958, 0.5962, 0.7133], ["In", 0.9775, 0.4238, 0.5501], ["O", 0.1834, 0.2083, 0.7613], ["O", 0.1215, 0.8436, 0.1133], ["O", 0.8923, 0.6598, 0.8246], ["N", 0.6385, 0.7935, 0.9486], ["Si", 0.2293, 0.6492, 0.4591], ["In", 0.3702, 0.6048, 0.1932], ["O", 0.2499, 0.4153, 0.9947], ["O", 0.737, 0.5694, 0.3037], ["O", 0.3716, 0.3899, 0.4364], ["O", 0.5869, 0.9945, 0.6941], ["O", 0.1481, 0.2087, 0.1372], ["In", 0.2933, 0.8811, 0.3501], ["Si", 0.2788, 0.4237, 0.343], ["O", 0.247, 0.0483, 0.3194], ["N", 0.3873, 0.7893, 0.2328], ["O", 0.8491, 0.7465, 0.3963], ["Si", 0.1872, 0.4823, 0.6382], ["O", 0.2623, 0.5675, 0.3496], ["O", 0.7938, 0.2203, 0.6092], ["In", 0.2796, 0.3261, 0.8471], ["In", 0.5824, 0.4499, 0.9429], ["In", 0.9695, 0.9323, 0.7571], ["N", 0.8726, 0.9595, 0.5045], ["O", 0.235, 0.6298, 0.0699], ["O", 0.035, 0.0971, 0.3262], ["O", 0.4478, 0.6862, 0.0476], ["O", 0.2598, 0.9348, 0.7496], ["O", 0.5295, 0.3464, 0.0699], ["In", 0.0783, 0.6824, 0.7928], ["Si", 0.3342, 0.8246, 0.7678], ["O", 0.1663, 0.3538, 0.3349], ["In", 0.8959, 0.1327, 0.9826], ["Si", 0.5046, 0.09, 0.6432], ["O", 0.3428, 0.1911, 0.9621], ["O", 0.652, 0.171, 0.1591], ["O", 0.2702, 0.572, 0.5677], ["Si", 0.6753, 0.2869, 0.6038], ["O", 0.6354, 0.7484, 0.2087], ["N", 0.5176, 0.603, 0.8416], ["O", 0.6084, 0.3546, 0.2832], ["O", 0.9495, 0.6107, 0.2515], ["O", 0.3214, 0.7523, 0.4673], ["O", 0.4676, 0.3266, 0.8547], ["O", 0.9058, 0.3935, 0.2212], ["In", 0.991, 0.8183, 0.4895], ["In", 0.0106, 0.2413, 0.7602], ["In", 0.9058, 0.4536, 0.8808], ["Si", 0.0097, 0.8638, 0.0287], ["O", 0.6751, 0.376, 0.4923], ["O", 0.1007, 0.6811, 0.4526], ["O", 0.3407, 0.4292, 0.2162], ["O", 0.0856, 0.4764, 0.1277], ["N", 0.982, 0.7823, 0.6651], ["O", 0.5424, 0.1003, 0.938], ["O", 0.8857, 0.8055, 0.0569], ["In", 0.2594, 0.0847, 0.6576], ["In", 0.1499, 0.0348, 0.1484], ["O", 0.7549, 0.6769, 0.6405], ["O", 0.4309, 0.7829, 0.6771], ["In", 0.4998, 0.7543, 0.5182], ["Si", 0.1343, 0.0479, 0.407], ["Si", 0.4581, 0.1909, 0.88], ["Si", 0.6359, 0.6082, 0.2173], ["Si", 0.8482, 0.7392, 0.7177], ["Si", 0.5618, 0.2762, 0.1811], ["O", 0.0476, 0.8355, 0.8981], ["O", 0.2799, 0.4602, 0.7388]]}, "structure_after_r2scan": {"lattice_angstrom": [[11.4, 0.018, -0.228], [0.018, 11.952, -0.209], [-0.228, -0.209, 11.828]], "sites_fractional": [["O", 0.7507, 0.0195, 0.9819], ["In", 0.0278, 0.258, 0.258], ["O", 0.8697, 0.171, 0.1663], ["O", 0.8731, 0.5182, 0.4533], ["In", 0.7877, 0.357, 0.3483], ["O", 0.9495, 0.0804, 0.8217], ["In", 0.7216, 0.8894, 0.0935], ["O", 0.9482, 0.2907, 0.4247], ["O", 0.4325, 0.2192, 0.1748], ["In", 0.7682, 0.661, 0.9663], ["O", 0.1533, 0.3853, 0.5353], ["O", 0.13, 0.1224, 0.5219], ["N", 0.5652, 0.8605, 0.4051], ["O", 0.5509, 0.9357, 0.1754], ["O", 0.4166, 0.1409, 0.7388], ["O", 0.393, 0.0336, 0.5522], ["O", 0.5349, 0.5726, 0.5758], ["O", 0.7635, 0.1711, 0.3585], ["In", 0.5402, 0.4556, 0.4268], ["In", 0.9033, 0.1299, 0.4783], ["O", 0.7976, 0.8759, 0.7704], ["O", 0.9976, 0.994, 0.0481], ["O", 0.4004, 0.827, 0.8921], ["O", 0.0726, 0.5443, 0.9076], ["O", 0.9313, 0.282, 0.9246], ["In", 0.6506, 0.9475, 0.847], ["Si", 0.9564, 0.507, 0.1656], ["O", 0.6472, 0.3631, 0.7015], ["In", 0.748, 0.9026, 0.4121], ["In", 0.2738, 0.2942, 0.1126], ["O", 0.9323, 0.3936, 0.7185], ["Si", 0.8673, 0.6157, 0.3614], ["O", 0.7751, 0.9793, 0.2439], ["In", 0.6672, 0.5389, 0.7111], ["Si", 0.7638, 0.1151, 0.2326], ["O", 0.8843, 0.5458, 0.0553], ["O", 0.1596, 0.9193, 0.447], ["In", 0.4621, 0.062, 0.0917], ["O", 0.5806, 0.1789, 0.5828], ["Si", 0.1581, 0.5247, 0.0185], ["O", 0.0796, 0.551, 0.6555], ["O", 0.526, 0.5832, 0.2971], ["O", 0.3013, 0.9873, 0.0737], ["Si", 0.5011, 0.7267, 0.9363], ["O", 0.2477, 0.713, 0.768], ["Si", 0.5265, 0.8327, 0.2602], ["O", 0.6354, 0.5704, 0.0887], ["In", 0.2942, 0.8145, 0.076], ["N", 0.7305, 0.5078, 0.8736], ["In", 0.3947, 0.6011, 0.7148], ["In", 0.9764, 0.4208, 0.5551], ["O", 0.1542, 0.2167, 0.7451], ["O", 0.1183, 0.8425, 0.1273], ["O", 0.8723, 0.6675, 0.8108], ["N", 0.6347, 0.7965, 0.9502], ["Si", 0.2462, 0.6538, 0.4567], ["In", 0.3657, 0.6173, 0.1995], ["O", 0.2436, 0.4178, 0.9862], ["O", 0.7464, 0.5689, 0.294], ["O", 0.3807, 0.3876, 0.425], ["O", 0.5811, 0.9872, 0.6918], ["O", 0.1249, 0.1969, 0.1186], ["In", 0.3473, 0.9063, 0.4045], ["Si", 0.2901, 0.4248, 0.3271], ["O", 0.2637, 0.0491, 0.3248], ["N", 0.3807, 0.7993, 0.2486], ["O", 0.8548, 0.7438, 0.405], ["Si", 0.1957, 0.4834, 0.6198], ["O", 0.2613, 0.5638, 0.347], ["O", 0.8122, 0.2154, 0.6152], ["In", 0.2627, 0.3287, 0.8352], ["In", 0.5739, 0.4528, 0.9417], ["In", 0.9815, 0.9268, 0.7712], ["N", 0.8885, 0.9638, 0.5087], ["O", 0.229, 0.6336, 0.0673], ["O", 0.0436, 0.0837, 0.316], ["O", 0.4432, 0.7049, 0.057], ["O", 0.2497, 0.9343, 0.7389], ["O", 0.5822, 0.3286, 0.0534], ["In", 0.0671, 0.6742, 0.7856], ["Si", 0.3289, 0.826, 0.7653], ["O", 0.1887, 0.3372, 0.2936], ["In", 0.8945, 0.1289, 0.9924], ["Si", 0.5014, 0.0823, 0.6361], ["O", 0.3229, 0.1953, 0.9454], ["O", 0.6381, 0.1537, 0.1719], ["O", 0.2836, 0.5736, 0.5633], ["Si", 0.6823, 0.2772, 0.6029], ["O", 0.6392, 0.7512, 0.2183], ["N", 0.5067, 0.604, 0.8546], ["O", 0.6115, 0.3562, 0.278], ["O", 0.9658, 0.6031, 0.2661], ["O", 0.3512, 0.7442, 0.4709], ["O", 0.4618, 0.3224, 0.8523], ["O", 0.9083, 0.3926, 0.2202], ["In", 0.0089, 0.8258, 0.4961], ["In", 0.9653, 0.2314, 0.7538], ["In", 0.9009, 0.4489, 0.8911], ["Si", 0.0071, 0.8571, 0.0351], ["O", 0.6831, 0.3616, 0.4927], ["O", 0.1148, 0.692, 0.4547], ["O", 0.352, 0.4394, 0.2027], ["O", 0.0863, 0.4743, 0.122], ["N", 0.9742, 0.7833, 0.6653], ["O", 0.5265, 0.0937, 0.9306], ["O", 0.8812, 0.7971, 0.0585], ["In", 0.2435, 0.087, 0.6586], ["In", 0.1494, 0.0298, 0.1593], ["O", 0.7199, 0.7023, 0.6375], ["O", 0.4356, 0.7831, 0.6836], ["In", 0.5403, 0.749, 0.5422], ["Si", 0.1491, 0.0487, 0.4062], ["Si", 0.4445, 0.1896, 0.8743], ["Si", 0.6358, 0.6119, 0.2171], ["Si", 0.8322, 0.7553, 0.7125], ["Si", 0.5657, 0.2763, 0.1717], ["O", 0.0505, 0.824, 0.9073], ["O", 0.2836, 0.4562, 0.7272]]}, "notes_on_the_results": {"known_limit": "Against 12 measured cases on GaN and SiC, ten of this method's conduction edges were within about 0.8 eV, as often high as low. MgO's was about 3 eV too low, and that of an oxide of Al and Ti 1.5 eV too high. So a change in the barrier for electrons between insulators was no better than predicting none. "}, "run_times": ["r²SCAN and HSE06 on the channel's crystal in our DFT code (8 atoms): 8 s on 16 vCPUs (Intel Xeon).", "melt, quench and vibrations of the glass with PET-MAD, 6 runs (118 atoms): 2,722 to 3,165 s each on 4 vCPUs (AMD EPYC).", "r²SCAN relaxation of the glass in our DFT code, 6 runs (118 atoms): 154 to 590 s each on 16 vCPUs (AMD EPYC, Intel Xeon).", "levels of the glass in our DFT code, once with HSE06 and twice with dielectric-dependent PBE0, 6 runs (118 atoms): 252 to 727 s each on 16 vCPUs (AMD EPYC).", "melt and quench of the insulator on the channel with PET-MAD, 10 runs (292 atoms): 660 to 3,371 s each on 16 vCPUs (AMD EPYC, Intel Xeon).", "r²SCAN relaxation of the stack in our DFT code, 10 runs (388 atoms): 188 to 518 s each on 16 vCPUs (AMD EPYC, Intel Xeon)."]}